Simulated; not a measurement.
{"formula": "V6Si5", "space_group": "Ibam", "property": "barrier to an atom's migration", "of": {"atom": "V", "mechanism": "vacancy", "path": "the easiest"}, "method": {"name": "r²SCAN in a supercell, on paths from nudged elastic bands in the learned potential PET-OMat", "program": "The DFT code, with UPET 0.3.1 and ASE 3.30 for the paths"}, "notes": ["Those differ slightly, which adds to the error of any difference between the runs, and can by itself fail a check.", "The barrier is the least energy, above the lowest form of one isolated vacancy, at which the hops that were found join into an endless path. The energy to make the vacancy, its binding to other defects, and zero-point motion are left out.", "The supercell has 88 atoms and repeats every 8.9 Å, with the crystal's lattice held. The vacancy is neutral, since the crystal is a metal.", "The potential's own figures and the size corrections come from structures that the learned potential PET-OMat relaxed and DFT didn't. The potential was trained on PBE.", "Only hops between V's own sites were tried, though in an alloy a path through another element's may be lower.", "Each energy has its own size correction, for the strain between the defect and its periodic copies, which the potential finds in a cell of 264 atoms.", "For such a defect a potential can be much farther from DFT than for a simple ion in a salt. PET-OMat takes no spins as input, and learned mostly from parallel ones.", "An element's sites are numbered in the order in which the structure lists them.", "The search follows a limited number of forms and hops, and can miss a lower path.", "Fixed settings of the search for hops, unless a run says otherwise: BFGS relaxes the defect's forms to 0.015 eV/Å or for 150 steps, whichever comes first. Each hop is first relaxed halfway along, in up to 5 of the roomiest ways past the atoms in between. Only hops that may bear on a barrier, and a few more, get a band, by one of those ways. Another way gets one only if its middle lies below that band's top, so a lower way can be missed. A band starts with 5 to 9 images between its ends, and has springs of 1 eV/Å² and the improved tangent. FIRE moves it to 0.3 eV/Å or for 25 steps, and then, with its top image climbing and looser limits for the others, to 0.04 eV/Å or for 80 steps. A band that passes a resting place is split there. A top image that hasn't settled is then moved on its own, by BFGS. A hop is given up if its ends relax to other places, if over 0.12 eV/Å is left on its top image, or if an atom jumps over 2.2 Å between images. In a larger cell BFGS relaxes each form and saddle to 0.01 eV/Å or for 110 steps, with a saddle kept from moving along its band. Any band still running 120 minutes into the search is stopped, and so is any relaxation at 180 minutes.", "Fixed settings of DFT's correction of a hop: it takes up to 10 quasi-Newton steps, which start from the potential's force constants and move no atom over 0.2 Å. They end once the next is predicted to change the energy by under 0.02 eV, or 0.06 after the last that is allowed, and that change is added. A saddle whose first forces reach 0.15 eV/Å (rms) is also tested by a step off it, if any step is left.", "The remaining notes are on the crystal's structure and ground state.", "r²SCAN can give a metal moments that are too large, or that the real one lacks, and can choose the wrong order."], "values": {"barrier_eV": 2.42, "path_crosses_the_crystal": "along c", "hops_calculated_in_DFT": [{"between": "V1 and V1", "length_Å": 2.4, "direction": "along c", "saddle_above_the_lowest_form_eV": 2.42}], "neighbours_of_the_moving_atom": {"at_the_limiting_saddle": "3 Si at 2.28 to 2.36 Å and 2 V at 2.63 to 2.87 Å", "nearest_other_atom_there": "Si at 2.98 Å", "nearest_Si_there_had_they_not_moved": "2.10 to 2.22 Å", "nearest_Si_when_it_is_on_its_lattice_site": "6 at 2.42 to 2.56 Å"}, "size_correction_in_the_barrier_eV": -0.12, "by_the_learned_potential_alone": {"barrier_eV": 2.19, "energies_along_the_limiting_hop_without_size_correction_eV": [0.0, 0.42, 1.62, 2.31, 1.67, 0.49, 0.0], "limiting_hop_bows_by_Å": 0.0}}, "structure": {"cell": {"a": 7.46, "b": 15.864, "c": 4.806}, "sites": [["V", "8g", 0, 0.3107, 0.25], ["V", "8j", 0.116, 0.1429, 0], ["V", "8j", 0.2466, 0.4349, 0], ["Si", "4a", 0, 0, 0.25], ["Si", "8j", 0.0898, 0.5635, 0], ["Si", "8j", 0.2013, 0.7862, 0]], "relaxed_in": "r²SCAN", "starting_structure": "a measured one from the Crystallography Open Database"}, "ground_state": {"method": "r²SCAN", "program": "dft", "energy_above_hull_meV_per_atom": 6, "magnetic_order": "ferrimagnetic"}, "notes_on_the_results": {"notes": ["As the potential relaxes it, without DFT, the vacancy is lowest at V1. It is 0.28 eV higher at V3 and 0.94 eV higher at V2.", "The supercell's net moment is 8.8 μB with the vacancy at rest, and 7.6 at the saddle, where the moving V has 1.2. Each was started from one pattern of spins, and other states of the spins or orbitals, which weren't searched, could shift the barrier. Hops that differ only in the spins of their two sites count as one, so another of them may be lower.", "On the potential's vacancy and saddle, r²SCAN found forces of 0.09 eV/Å (rms). Relaxing them in r²SCAN moved atoms by up to 0.12 Å. That took 1 step for the vacancy and 2 steps for the saddle.", "Of 17 candidate hops, the potential has a finished band for 10. With no correction for the cell's size, it has the limiting hop's top at 2.31 eV. The lowest hops that this calculation left to the potential are one from V3 to V2, of 2.89 Å, with its top at 3.44 eV; one from V1 to V2, of 3.04 Å, at 3.50 eV; one from V1 to V3, of 2.95 Å along ⟨212⟩, at 3.55 eV.", "No barrier is given for all three directions, since the lowest path that was found between V's own sites needs a hop of 3.17 Å, while Si's lie 2.35 Å from them, so that a cycle of jumps through those, which isn't tried, may be lower.", "In the supercell the potential has 2.31 eV for the saddle that limits its own easiest path, and on the same structures, with no atom moved, a second potential, MACE-MPA-0, has 1.87 eV."]}, "run_times": {"this_property": ["The learned potential PET-OMat, relaxations and nudged elastic bands for a vacancy's hops, then single points of the smaller cell in MACE-MPA-0 (87 atoms, at least 10 paths, minima and saddles relaxed again with 263 atoms): 14 min on 16 vCPUs (AMD EPYC).", "The learned potential PET-OMat, finite-difference Hessian to precondition DFT's steps, 2 runs (87 atoms): 42 s each on 4 vCPUs (AMD EPYC).", "r²SCAN single point, 4 runs (87 atoms, 48 k-points, spin-polarised): 5.1 to 8.0 min each on 16 vCPUs (AMD EPYC), summing to 24 min.", "r²SCAN single point (87 atoms, 48 k-points, spin-polarised): 34 min on 16 vCPUs (AMD EPYC).", "Together these used 19 vCPU-hours."]}}